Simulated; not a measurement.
{"subject": "A step of wet etching: the Si–O bond of Si(OH)₂F–OSi(OH)₃, attacked in water by water, with 6 further water molecules", "context": "The cluster is a free molecule that stands for one site of SiO₂, with no lattice to hold it. The etchant is met in rinses and every aqueous bath. Clusters and etchants are crossed systematically, so this needn't be a workable etch, and one step's rate isn't a film's etch rate.", "cluster_smiles": "O[Si](O)(O)[O:2][Si:1](O)(O)F", "etchant_smiles": "[OH2:3]", "numbered_atoms": "1 is the centre, 2 leaves it, and 3 or an atom like it attacks. Protons on N, O, S and halogens are free to move, so the names are of the starting forms.", "total_charge": 0, "method": {"search": "A learned potential (OrbMol-v2), with a correction for the solvent that we fitted to DFT, searched at random for the complexes, intermediates and saddles, with protons passing directly or by way of the other molecules. It kept only paths on which the named etchant breaks the named bond, though a water may bind the centre too, and which leave the cluster's other bonds whole. So an attack by another of the molecules, on another bond or on a capping group may be faster. Most of that search ran on a quicker network that we taught to copy the potential, which then refined the lowest. All structures are closed shells, so no path by way of radicals, or of the solid's own electrons and holes, was searched.", "structures_and_vibrations": "B3LYP-D4 in PySCF, in a C-PCM continuum of water with SMD's radii (but at least 2 Å for metals), then converged the lowest candidates, followed each saddle downhill to both its ends by relaxations in short steps, and gave the vibrations, by differences of its forces. Its basis is def2-SVP on H to F, and def2-TZVP on heavier atoms without the main groups' f functions, with diffuse functions on N, chalcogens and halogens. Every structure, vibration and energy here is from DFT or beyond. ", "energies": "Final energies are single points by PySCF, in the def2-TZVPD basis with density fitting, in SMD's continuum of water at 25 °C, with SMD18's radii for Br and I and at least 2 Å for each metal. Elements past Kr have def2's scalar-relativistic core potentials, and there is no other relativity, no spin–orbit coupling and no counterpoise correction. The second continuum is C-PCM, with 1.2 times the van der Waals radii (1.32 Å for H, and at least 2.4 Å for metals) and no surface tensions. The values in a vacuum are on the same structures. There most ions with two or more negative charges don't bind their last electrons, which only the basis holds in. CCSD(T) is a composite estimate of its basis limit in a vacuum, with ωB97M-V's solvation energy added: Hartree–Fock in quadruple zeta, MP2's correlation extrapolated from triple and quadruple zeta (both by PySCF), and Psi4's DLPNO-CCSD(T) less its local MP2 in triple zeta, with its normal cut-offs, but for a tight one on pairs and looser ones on triples. The bases are jun-cc-pV(n+d)Z for H, B to F and Al to Cl, cc-pwCVnZ for the d block, and aug-cc-pwCVnZ less its highest diffuse shell for the heavier p block, with core potentials from Cu on. The d block's outer cores and the heavier p block's d shells are correlated, and other cores are frozen. On 14 small reactions of ours, the local approximation was 0.014 eV (0.6% of their mean size) from canonical CCSD(T) on average, and at most 0.04 eV (3%), and bound every complex a little too weakly.", "charges_and_bond_orders": "Charges, Wiberg's bond orders (both in intrinsic atomic orbitals) and frontier levels are ωB97M-V's in SMD. Atoms are numbered by their lines in that point's own structure, and angles are in degrees.", "free_energies": "A free energy adds to each method's energy the zero-point and thermal terms of a rigid rotor and harmonic oscillator, with Grimme's free-rotor entropy for soft modes, at 1 mol/L. Each state is the lowest arrangement that was found for it, with no symmetry number or entropy of conformers, so values are for one bond. Changes of conformer and of hydrogen bonds, the moves of protons away from an intermediate's centre or within the reactants' and products' complexes, and a metal's uptake of water are all taken to be fast.", "barriers_and_rates": "The barrier is the largest rise in free energy along the path, from the separate reactants, their complex, or any intermediate that is reached before that rise's top. B3LYP-D4, with estimated thermal terms, judges which minima off the path are so reached. But where such a minimum seemed deep enough to raise the barrier, and its way in lay within about 30 kJ/mol of that top, ωB97M-V at 25 °C settles it for all methods. Every method's barrier is along the path that is lowest by ωB97M-V, which needn't be its own lowest. Rates are Eyring's, with no tunnelling or recrossing. The continuum is that of pure water at 25 °C at every temperature, which is a rough stand-in for a hot or concentrated bath, and its own entropy is counted in the energy. Bringing molecules together costs a gas's entropy here, so a barrier from the separate reactants probably grows too fast with temperature, by roughly 15 kJ/mol in 100 K, and these rates give no reliable activation energy."}, "known_errors": "These calculations missed their check against measurements, in every method. On 31 measured rates of molecules in water, ωB97M-V's barriers are 13 kJ/mol (17%) off on average, which is over a hundredfold in rate. It orders 49 of 53 clearly different pairs of molecules' rates rightly, but its differences are about as far off as the measured ones are large. Against 19 etch rates of Si, Ge and their compounds, each taken as one site's barrier, it's 27 kJ/mol (30%) off, and orders only 16 of 21 clear pairs rightly, so it doesn't predict selectivities. Its 22 activation energies are 30 kJ/mol (51%) too low on average. No molecule tested an oxidation, fluoride's attack on Si, or any bond of Si or Ge but Si–O, and nothing tested HfO₂, ZrO₂, a low-k film or any III–V compound but AlN. For Si–O bonds, ωB97M-V's barriers are 13 kJ/mol (19%) too high on average for four methylsiloxanes with H₃O⁺ and OH⁻, but 30 (30%) too low against six etch rates of silica. In our own tests, three new searches in place of the one, with an earlier and less thorough way of following them up, moved 102 barriers by 4 kJ/mol (6%) on average, 13 of them by over 10, and by at most 26. Converging and vibrating the structures again in a triple-zeta basis on every atom moved 21 smaller cases' barriers by 1.2 kJ/mol (1.4%) on average, and by at most 4. The forces leave out the grid's response. Adding it, on a finer grid, moved 34 structures' free energies by 0.3 kJ/mol on average (0.4% of a typical barrier), and by at most 3.", "separate_reactants": {"about": "The zero of every level is the cluster alone at 1 mol/L, and the etchant together with its waters at 7.9 mol/L, which is pure water's 55.3 shared among such clusters, each in the continuum.", "cluster": {"centre": "Si6", "centre's_charge": 2.04, "centre's_neighbours": [{"atoms": "Si6–O5", "group": "O(Si), which leaves", "length_ang": 1.609, "bond_order": 0.73, "charge": -1.03, "hydrogen_bonds_accepted": 0}, {"atoms": "Si6–O7", "group": "OH", "length_ang": 1.621, "bond_order": 0.78, "charge": -0.91, "hydrogen_bonds_accepted": 0, "angle_from_the_leaving_atom": 114}, {"atoms": "Si6–O8", "group": "OH", "length_ang": 1.618, "bond_order": 0.78, "charge": -0.91, "hydrogen_bonds_accepted": 0, "angle_from_the_leaving_atom": 109}, {"atoms": "Si6–F9", "group": "F", "length_ang": 1.608, "bond_order": 0.63, "charge": -0.58, "hydrogen_bonds_accepted": 0, "angle_from_the_leaving_atom": 106}], "highest_filled_eV": -11.588, "lowest_empty_eV": 0.46, "imaginary_modes_counted_as_real_per_cm": ["20i"]}, "etchant_with_its_waters": {"molecules": "7 H₂O", "highest_filled_eV": -11.264}}, "mechanism": "associative: the centre takes a new group, and the bond breaks afterwards", "lowest_path_found": [{"point": "the reactants' complex", "molecules": "Si₂H₅O₆F + 7 H₂O", "free_energy_at_25_C_kJ_per_mol": {"ωB97M-V": -0.6, "PBE0-D3(BJ)": -13.7, "r²SCAN-D4": -14.3, "LC-ωPBE-D3(BJ)": -1.9, "ωB97M-V in C-PCM": -3.5}, "energy_without_thermal_terms_by_ωB97M-V_kJ_per_mol": -75.3, "centre": "Si6", "centre's_charge": 2.0, "centre's_neighbours": [{"atoms": "Si6–O5", "group": "O(Si), which leaves", "length_ang": 1.616, "bond_order": 0.73, "charge": -1.02, "hydrogen_bonds_accepted": 0}, {"atoms": "Si6–O7", "group": "OH", "length_ang": 1.62, "bond_order": 0.78, "charge": -0.91, "hydrogen_bonds_accepted": 1, "angle_from_the_leaving_atom": 111}, {"atoms": "Si6–O8", "group": "OH", "length_ang": 1.619, "bond_order": 0.78, "charge": -0.92, "hydrogen_bonds_accepted": 1, "angle_from_the_leaving_atom": 113}, {"atoms": "Si6–F9", "group": "F", "length_ang": 1.607, "bond_order": 0.63, "charge": -0.58, "hydrogen_bonds_accepted": 0, "angle_from_the_leaving_atom": 106}]}, {"point": "saddle 1", "what": "Between the two ends of its descents, Si6–O12 forms.", "unstable_mode_per_cm": "167i", "that_mode_mostly_changes": ["Si6–O12"], "free_energy_at_25_C_kJ_per_mol": {"ωB97M-V": 25.6, "PBE0-D3(BJ)": 26.1, "r²SCAN-D4": 22.1, "LC-ωPBE-D3(BJ)": 27.9, "ωB97M-V in C-PCM": 30.1}, "energy_without_thermal_terms_by_ωB97M-V_kJ_per_mol": -46.7, "centre": "Si6", "centre's_charge": 1.96, "centre's_neighbours": [{"atoms": "Si6–O5", "group": "O(Si), which leaves", "length_ang": 1.615, "bond_order": 0.72, "charge": -1.02, "hydrogen_bonds_accepted": 0}, {"atoms": "Si6–O7", "group": "OH", "length_ang": 1.648, "bond_order": 0.72, "charge": -0.88, "hydrogen_bonds_accepted": 1, "angle_from_the_leaving_atom": 116}, {"atoms": "Si6–O8", "group": "OH", "length_ang": 1.637, "bond_order": 0.77, "charge": -0.9, "hydrogen_bonds_accepted": 0, "angle_from_the_leaving_atom": 120}, {"atoms": "Si6–F9", "group": "F", "length_ang": 1.656, "bond_order": 0.54, "charge": -0.6, "hydrogen_bonds_accepted": 1, "angle_from_the_leaving_atom": 99}, {"atoms": "Si6–O12", "group": "OH₂", "length_ang": 2.274, "bond_order": 0.23, "charge": -0.77, "hydrogen_bonds_accepted": 0, "angle_from_the_leaving_atom": 85}]}, {"point": "intermediate 1", "what": "an adduct", "molecules": "Si₂H₇O₇F + 6 H₂O", "free_energy_at_25_C_kJ_per_mol": {"ωB97M-V": 22.4, "PBE0-D3(BJ)": 20.9, "r²SCAN-D4": 15.7, "LC-ωPBE-D3(BJ)": 23.6, "ωB97M-V in C-PCM": 29.8}, "energy_without_thermal_terms_by_ωB97M-V_kJ_per_mol": -59.7, "centre": "Si6", "centre's_charge": 1.93, "centre's_neighbours": [{"atoms": "Si6–O5", "group": "O(Si), which leaves", "length_ang": 1.636, "bond_order": 0.69, "charge": -1.03, "hydrogen_bonds_accepted": 0}, {"atoms": "Si6–O7", "group": "OH₂", "length_ang": 1.915, "bond_order": 0.39, "charge": -0.72, "hydrogen_bonds_accepted": 0, "angle_from_the_leaving_atom": 91}, {"atoms": "Si6–O8", "group": "OH", "length_ang": 1.658, "bond_order": 0.74, "charge": -0.91, "hydrogen_bonds_accepted": 0, "angle_from_the_leaving_atom": 120}, {"atoms": "Si6–F9", "group": "F", "length_ang": 1.712, "bond_order": 0.49, "charge": -0.61, "hydrogen_bonds_accepted": 1, "angle_from_the_leaving_atom": 94}, {"atoms": "Si6–O12", "group": "OH", "length_ang": 1.669, "bond_order": 0.7, "charge": -0.89, "hydrogen_bonds_accepted": 1, "angle_from_the_leaving_atom": 115}]}, {"point": "saddle 2", "what": "Between the two ends of its descents, H30 moves from O14 to O13.", "unstable_mode_per_cm": "176i", "that_mode_mostly_changes": ["O13–H30", "O14–H30"], "free_energy_at_25_C_kJ_per_mol": {"ωB97M-V": 33.3, "PBE0-D3(BJ)": 26.7, "r²SCAN-D4": 19.9, "LC-ωPBE-D3(BJ)": 27.8, "ωB97M-V in C-PCM": 33.3}, "energy_without_thermal_terms_by_ωB97M-V_kJ_per_mol": -33.7, "note": "By ωB97M-V, with the thermal terms, it lies under a neighbouring minimum, and so is no barrier from that side.", "centre": "Si6", "centre's_charge": 1.93, "centre's_neighbours": [{"atoms": "Si6–O5", "group": "O(Si), which leaves", "length_ang": 1.7, "bond_order": 0.58, "charge": -1.04, "hydrogen_bonds_accepted": 0}, {"atoms": "Si6–O7", "group": "OH", "length_ang": 1.684, "bond_order": 0.68, "charge": -0.88, "hydrogen_bonds_accepted": 1, "angle_from_the_leaving_atom": 92}, {"atoms": "Si6–O8", "group": "OH", "length_ang": 1.684, "bond_order": 0.68, "charge": -0.88, "hydrogen_bonds_accepted": 1, "angle_from_the_leaving_atom": 93}, {"atoms": "Si6–F9", "group": "F", "length_ang": 1.733, "bond_order": 0.49, "charge": -0.66, "hydrogen_bonds_accepted": 0, "angle_from_the_leaving_atom": 175}, {"atoms": "Si6–O14", "group": "OH₂", "length_ang": 1.722, "bond_order": 0.58, "charge": -0.76, "hydrogen_bonds_accepted": 0, "angle_from_the_leaving_atom": 89}], "other_changing_bonds": [{"atoms": "O13–H30", "length_ang": 1.299, "bond_order": 0.34}, {"atoms": "O14–H30", "length_ang": 1.128, "bond_order": 0.49}], "other_imaginary_modes_counted_as_real_per_cm": ["85i"]}, {"point": "intermediate 2", "what": "an adduct", "molecules": "Si₂H₆O₇F⁻ + H₃O⁺ + 5 H₂O", "free_energy_at_25_C_kJ_per_mol": {"ωB97M-V": 36.7, "PBE0-D3(BJ)": 32.5, "r²SCAN-D4": 24.0, "LC-ωPBE-D3(BJ)": 35.7, "ωB97M-V in C-PCM": 38.3}, "energy_without_thermal_terms_by_ωB97M-V_kJ_per_mol": -49.9, "centre": "Si6", "centre's_charge": 1.92, "centre's_neighbours": [{"atoms": "Si6–O5", "group": "O(Si), which leaves", "length_ang": 1.708, "bond_order": 0.56, "charge": -1.05, "hydrogen_bonds_accepted": 0}, {"atoms": "Si6–O7", "group": "OH", "length_ang": 1.698, "bond_order": 0.63, "charge": -0.85, "hydrogen_bonds_accepted": 1, "angle_from_the_leaving_atom": 90}, {"atoms": "Si6–O8", "group": "OH", "length_ang": 1.691, "bond_order": 0.67, "charge": -0.88, "hydrogen_bonds_accepted": 1, "angle_from_the_leaving_atom": 91}, {"atoms": "Si6–F9", "group": "F", "length_ang": 1.744, "bond_order": 0.48, "charge": -0.66, "hydrogen_bonds_accepted": 0, "angle_from_the_leaving_atom": 178}, {"atoms": "Si6–O16", "group": "OH", "length_ang": 1.688, "bond_order": 0.67, "charge": -0.88, "hydrogen_bonds_accepted": 1, "angle_from_the_leaving_atom": 92}]}, {"point": "saddle 3", "what": "Between the two ends of its descents, H29 moves from O13 to O5.", "unstable_mode_per_cm": "631i", "that_mode_mostly_changes": ["O13–H29", "O5–H29"], "free_energy_at_25_C_kJ_per_mol": {"ωB97M-V": 41.5, "PBE0-D3(BJ)": 37.3, "r²SCAN-D4": 29.0, "LC-ωPBE-D3(BJ)": 39.4, "ωB97M-V in C-PCM": 45.3}, "energy_without_thermal_terms_by_ωB97M-V_kJ_per_mol": -32.4, "centre": "Si6", "centre's_charge": 1.92, "centre's_neighbours": [{"atoms": "Si6–O5", "group": "OH(Si), which leaves", "length_ang": 1.87, "bond_order": 0.41, "charge": -0.92, "hydrogen_bonds_accepted": 0}, {"atoms": "Si6–O7", "group": "OH", "length_ang": 1.662, "bond_order": 0.71, "charge": -0.91, "hydrogen_bonds_accepted": 1, "angle_from_the_leaving_atom": 90}, {"atoms": "Si6–O8", "group": "OH", "length_ang": 1.67, "bond_order": 0.7, "charge": -0.89, "hydrogen_bonds_accepted": 1, "angle_from_the_leaving_atom": 87}, {"atoms": "Si6–F9", "group": "F", "length_ang": 1.706, "bond_order": 0.51, "charge": -0.65, "hydrogen_bonds_accepted": 0, "angle_from_the_leaving_atom": 177}, {"atoms": "Si6–O11", "group": "OH", "length_ang": 1.681, "bond_order": 0.68, "charge": -0.88, "hydrogen_bonds_accepted": 1, "angle_from_the_leaving_atom": 86}], "other_changing_bonds": [{"atoms": "O5–H29", "length_ang": 1.19, "bond_order": 0.43}, {"atoms": "O13–H29", "length_ang": 1.232, "bond_order": 0.4}]}, {"point": "intermediate 3", "what": "an adduct", "molecules": "Si₂H₇O₇F + 6 H₂O", "free_energy_at_25_C_kJ_per_mol": {"ωB97M-V": 39.7, "PBE0-D3(BJ)": 39.1, "r²SCAN-D4": 33.2, "LC-ωPBE-D3(BJ)": 40.8, "ωB97M-V in C-PCM": 41.1}, "energy_without_thermal_terms_by_ωB97M-V_kJ_per_mol": -37.9, "centre": "Si6", "centre's_charge": 1.93, "centre's_neighbours": [{"atoms": "Si6–O5", "group": "OH(Si), which leaves", "length_ang": 1.984, "bond_order": 0.32, "charge": -0.86, "hydrogen_bonds_accepted": 0}, {"atoms": "Si6–O7", "group": "OH", "length_ang": 1.663, "bond_order": 0.7, "charge": -0.9, "hydrogen_bonds_accepted": 0, "angle_from_the_leaving_atom": 84}, {"atoms": "Si6–O8", "group": "OH", "length_ang": 1.674, "bond_order": 0.68, "charge": -0.88, "hydrogen_bonds_accepted": 1, "angle_from_the_leaving_atom": 84}, {"atoms": "Si6–F9", "group": "F", "length_ang": 1.682, "bond_order": 0.53, "charge": -0.64, "hydrogen_bonds_accepted": 0, "angle_from_the_leaving_atom": 177}, {"atoms": "Si6–O14", "group": "OH", "length_ang": 1.639, "bond_order": 0.77, "charge": -0.94, "hydrogen_bonds_accepted": 0, "angle_from_the_leaving_atom": 89}]}, {"point": "saddle 4", "what": "Between the two ends of its descents, Si6–O5 breaks.", "unstable_mode_per_cm": "57i", "that_mode_mostly_changes": ["O5–Si6"], "free_energy_at_25_C_kJ_per_mol": {"ωB97M-V": 35.0, "PBE0-D3(BJ)": 36.5, "r²SCAN-D4": 29.8, "LC-ωPBE-D3(BJ)": 40.0, "ωB97M-V in C-PCM": 35.4}, "energy_without_thermal_terms_by_ωB97M-V_kJ_per_mol": -33.2, "note": "By ωB97M-V, with the thermal terms, it lies under a neighbouring minimum, and so is no barrier from that side.", "centre": "Si6", "centre's_charge": 1.98, "centre's_neighbours": [{"atoms": "Si6–O5", "group": "OH(Si), which leaves", "length_ang": 2.561, "bond_order": 0.1, "charge": -0.9, "hydrogen_bonds_accepted": 0}, {"atoms": "Si6–O7", "group": "OH", "length_ang": 1.641, "bond_order": 0.72, "charge": -0.89, "hydrogen_bonds_accepted": 1, "angle_from_the_leaving_atom": 78}, {"atoms": "Si6–O8", "group": "OH", "length_ang": 1.642, "bond_order": 0.72, "charge": -0.89, "hydrogen_bonds_accepted": 1, "angle_from_the_leaving_atom": 75}, {"atoms": "Si6–F9", "group": "F", "length_ang": 1.629, "bond_order": 0.6, "charge": -0.6, "hydrogen_bonds_accepted": 0, "angle_from_the_leaving_atom": 177}, {"atoms": "Si6–O14", "group": "OH", "length_ang": 1.614, "bond_order": 0.81, "charge": -0.92, "hydrogen_bonds_accepted": 0, "angle_from_the_leaving_atom": 80}]}, {"point": "the products' complex", "molecules": "SiH₄O₄ + SiH₃O₃F + 6 H₂O", "free_energy_at_25_C_kJ_per_mol": {"ωB97M-V": 15.6, "PBE0-D3(BJ)": 3.9, "r²SCAN-D4": 2.1, "LC-ωPBE-D3(BJ)": 14.9, "ωB97M-V in C-PCM": 16.4}, "energy_without_thermal_terms_by_ωB97M-V_kJ_per_mol": -59.1, "centre": "Si6", "centre's_charge": 1.99, "centre's_neighbours": [{"atoms": "Si6–O5", "group": "OH(Si), which leaves", "length_ang": 3.452, "bond_order": 0, "charge": -0.91, "hydrogen_bonds_accepted": 1}, {"atoms": "Si6–O7", "group": "OH", "length_ang": 1.626, "bond_order": 0.77, "charge": -0.93, "hydrogen_bonds_accepted": 0}, {"atoms": "Si6–O8", "group": "OH", "length_ang": 1.627, "bond_order": 0.76, "charge": -0.92, "hydrogen_bonds_accepted": 1}, {"atoms": "Si6–F9", "group": "F", "length_ang": 1.608, "bond_order": 0.62, "charge": -0.59, "hydrogen_bonds_accepted": 0}, {"atoms": "Si6–O16", "group": "OH", "length_ang": 1.619, "bond_order": 0.78, "charge": -0.92, "hydrogen_bonds_accepted": 1}]}], "barrier": {"at_25_C_kJ_per_mol": {"ωB97M-V": 42.1, "PBE0-D3(BJ)": 52.8, "r²SCAN-D4": 47.4, "LC-ωPBE-D3(BJ)": 42.7, "ωB97M-V in C-PCM": 48.8}, "range_over_the_methods_kJ_per_mol": 10.7, "that_range_as_percent_of_ωB97M-V's_barrier": 25, "by_ωB97M-V_it_runs": "from the reactants' complex to saddle 3", "its_parts_by_ωB97M-V_kJ_per_mol": {"energy_in_a_vacuum": 78.7, "the_continuum": -35.9, "zero_point_energy": -5.1, "thermal_enthalpy": -3.4, "minus_T_times_entropy": 7.7}, "the_same_rise_by_the_structures'_B3LYP-D4_kJ_per_mol": 60.1}, "rates": [{"celsius": 25, "barrier_by_ωB97M-V_kJ_per_mol": 42.1, "log10_of_the_rate_per_second_in_pure_water": {"ωB97M-V": 5.4, "PBE0-D3(BJ)": 3.5, "r²SCAN-D4": 4.5, "LC-ωPBE-D3(BJ)": 5.3, "ωB97M-V in C-PCM": 4.2}}, {"celsius": 80, "barrier_by_ωB97M-V_kJ_per_mol": 54.5, "log10_of_the_rate_per_second_in_pure_water": {"ωB97M-V": 4.8, "PBE0-D3(BJ)": 5.0, "r²SCAN-D4": 5.8, "LC-ωPBE-D3(BJ)": 5.0, "ωB97M-V in C-PCM": 4.2}}, {"celsius": 160, "barrier_by_ωB97M-V_kJ_per_mol": 73.6, "log10_of_the_rate_per_second_in_pure_water": {"ωB97M-V": 4.1, "PBE0-D3(BJ)": 4.6, "r²SCAN-D4": 5.4, "LC-ωPBE-D3(BJ)": 4.3, "ωB97M-V in C-PCM": 3.6}}], "net_reaction": {"about": "That bond's reaction with the neutral reagent, between separate molecules in the continuum with no explicit water, each at 1 mol/L but for water, which is pure. Against eight measured equilibria, ωB97M-V's net reactions are 28 kJ/mol (109%) too favourable for the four in which HF replaces a borate's OH, and 6 (47%) off on average for the rest.", "smiles": "O + O[Si](O)(O)O[Si](O)(O)F >> O[Si](O)(O)F + O[Si](O)(O)O", "free_energy_at_25_C_kJ_per_mol": {"ωB97M-V": 1.9, "PBE0-D3(BJ)": 2.2, "r²SCAN-D4": 1.5, "LC-ωPBE-D3(BJ)": 3.6, "CCSD(T)": 3.9, "ωB97M-V in C-PCM": 2.9}, "energy_without_thermal_terms_by_ωB97M-V_kJ_per_mol": 19.5}, "other_saddles_or_held_points": {"about": "These are the structures' own B3LYP-D4 energies, with no thermal terms, above the reactants' complex. None is on the paths above.", "list": [{"between": ["the products' complex", "intermediate 2"], "is_a_saddle": true, "energy_kJ_per_mol": 77.4, "changing_bonds_ang": ["O–Si 1.94", "O–H 1.15", "O–H 1.28"]}]}, "starts_in_the_search": 10598, "series": ["Si–OSi(OH)₃, with OH or F on the centre, in which what changes is the number of F groups on the centre", "M(OH)₂F–OM(OH)₃, in which what changes is the element M", "Si(OH)₂F–OSi(OH)₃ with each etchant"], "structures_ang": {"the separate cluster": ["O -1.373 -2.008 1.056", "Si -1.193 -0.834 -0.059", "O -0.459 -1.336 -1.431", "O -2.723 -0.322 -0.278", "O -0.245 0.373 0.488", "Si 1.176 1.127 0.499", "O 1.483 1.993 -0.837", "O 2.341 0.025 0.709", "F 1.125 2.130 1.755", "H -0.593 -2.498 1.358", "H -0.848 -2.066 -1.935", "H -2.898 0.391 -0.910", "H 0.929 2.752 -1.075", "H 3.277 0.275 0.660"], "the reactants' complex": ["O -1.107 -1.837 -1.516", "Si -1.964 -1.289 -0.237", "O -1.611 -2.162 1.078", "O -3.542 -1.457 -0.637", "O -1.621 0.285 0.044", "Si -1.010 1.715 -0.393", "O -0.037 2.303 0.762", "O -0.351 1.687 -1.872", "F -2.259 2.723 -0.476", "O 2.495 1.629 0.649", "O 1.638 -1.750 -1.308", "O -0.521 1.405 3.363", "O -1.304 -0.253 -3.650", "O 0.105 -1.168 2.853", "O 2.114 0.878 -2.015", "O 2.365 -0.956 1.262", "H 0.663 -1.873 -1.398", "H -0.972 -1.805 1.756", "H -4.218 -1.156 -0.011", "H 0.949 2.097 0.741", "H 0.618 1.395 -1.969", "H -2.210 -0.090 -3.955", "H 3.155 2.114 1.168", "H 2.100 -1.317 0.386", "H 2.045 -2.525 -1.724", "H -1.456 1.537 3.581", "H 2.515 0.678 0.965", "H -1.045 0.559 -3.160", "H -1.220 -1.334 -2.373", "H -0.152 -0.240 3.107", "H 0.187 -1.662 3.683", "H 2.020 -0.091 -1.851", "H 2.459 1.230 -1.166", "H 1.578 -1.073 1.842", "H -0.408 1.803 2.470"], "saddle 1": ["O -1.498 -1.023 -1.834", "Si -0.760 0.400 -1.553", "O -0.315 1.091 -2.962", "O -1.827 1.396 -0.807", "O 0.543 0.152 -0.621", "Si 1.894 0.353 0.242", "O 2.293 -0.881 1.257", "O 2.478 1.862 0.487", "F 2.994 -0.052 -0.928", "O 2.167 0.201 -3.640", "O -3.635 0.294 0.973", "O 0.476 0.901 1.933", "O -1.441 -0.962 2.130", "O 1.623 -3.364 0.145", "O -1.034 -2.833 0.109", "O -0.770 3.186 0.933", "H -1.384 -1.731 -1.147", "H 0.568 0.805 -3.313", "H -1.462 2.125 -0.245", "H 1.899 -0.864 2.142", "H 2.116 2.382 1.219", "H 2.725 0.835 -4.117", "H 2.584 0.110 -2.762", "H -4.036 1.019 1.475", "H -3.071 0.733 0.294", "H -0.238 0.204 2.015", "H -0.004 1.726 1.696", "H -1.282 -1.668 1.462", "H -2.261 -0.516 1.812", "H 1.956 -2.556 0.595", "H 1.894 -4.102 0.712", "H -0.079 -3.111 0.114", "H -1.553 -3.650 0.141", "H -0.145 3.844 0.587", "H -1.414 3.693 1.455"], "intermediate 1": ["O -1.825 -1.356 -1.711", "Si -0.920 -0.004 -1.663", "O -0.570 0.475 -3.182", "O -1.814 1.166 -0.924", "O 0.439 -0.275 -0.830", "Si 1.923 0.022 -0.210", "O 1.159 1.095 1.181", "O 2.778 1.357 -0.694", "F 2.728 -0.911 -1.398", "O 1.803 -0.573 -3.978", "O -0.519 0.034 2.844", "O 2.397 -0.999 1.022", "O -2.233 -2.358 0.750", "O 0.253 -2.501 2.056", "O -2.898 0.273 1.463", "O -0.256 3.154 0.143", "H -1.991 -1.800 -0.833", "H 0.278 0.124 -3.561", "H -1.321 1.961 -0.607", "H 0.674 1.895 0.846", "H 2.697 2.156 -0.155", "H 2.380 0.045 -4.452", "H 2.238 -0.714 -3.112", "H 0.516 0.649 1.838", "H -1.406 0.169 2.436", "H 2.992 -1.705 0.727", "H 0.554 -3.229 2.620", "H -1.357 -2.473 1.180", "H -2.584 -1.522 1.127", "H -0.342 -0.928 2.742", "H 1.065 -2.080 1.694", "H -2.645 0.679 0.601", "H -3.730 0.690 1.732", "H 0.225 3.736 -0.469", "H -0.687 3.747 0.779"], "saddle 2": ["O 1.114 0.352 2.948", "Si -0.078 -0.104 1.929", "O -1.348 0.913 2.166", "O -0.628 -1.625 2.275", "O 0.395 -0.172 0.405", "Si 1.275 0.462 -0.905", "O 2.606 -0.506 -0.548", "O 1.189 2.040 -0.326", "F 2.085 1.034 -2.326", "O 3.472 -0.601 2.040", "O -1.510 -3.252 0.244", "O -3.348 0.497 0.295", "O -2.053 -1.171 -1.372", "O 0.049 -0.116 -1.968", "O 0.109 0.105 -4.589", "O -0.574 3.321 1.307", "H 2.019 0.010 2.718", "H -1.146 1.868 1.959", "H -0.937 -1.818 3.172", "H 3.340 -0.400 -1.171", "H 1.621 2.686 -0.905", "H 3.215 -0.634 1.085", "H 3.624 -1.523 2.297", "H -0.767 -3.795 -0.062", "H -1.158 -2.744 1.013", "H -4.122 0.093 0.715", "H -2.704 0.646 1.027", "H -2.567 -0.563 -0.771", "H -1.859 -1.980 -0.823", "H -0.920 -0.605 -1.657", "H 0.112 0.007 -2.962", "H -0.731 -0.206 -4.963", "H 0.192 1.022 -4.897", "H 0.099 2.926 0.698", "H -0.065 3.834 1.952"], "intermediate 2": ["O -0.591 -1.047 2.823", "Si -0.863 -0.179 1.449", "O -2.095 -0.833 0.576", "O -1.364 1.349 1.808", "O 0.489 -0.147 0.606", "Si 2.145 -0.546 0.491", "O 2.291 0.494 -0.844", "O 1.755 -2.171 0.234", "F 3.836 -0.943 0.325", "O -3.220 0.592 -1.582", "O -1.011 -0.661 -2.913", "O 0.329 1.419 -2.158", "O -0.645 -2.558 -1.002", "O 0.970 2.224 2.933", "O -1.479 2.567 -0.757", "O 2.454 0.075 2.030", "H -1.330 -1.178 3.435", "H -1.778 -1.571 0.000", "H -0.647 1.834 2.294", "H 3.166 0.528 -1.255", "H 2.517 -2.743 0.060", "H -2.994 0.111 -0.756", "H -2.221 2.009 -1.098", "H -2.609 0.188 -2.231", "H -0.848 -0.998 -3.807", "H -0.166 0.594 -2.498", "H 1.126 1.076 -1.601", "H -0.803 -3.495 -1.188", "H -0.845 -1.416 -2.291", "H 0.988 2.211 3.901", "H 1.553 1.474 2.656", "H -1.411 2.296 0.186", "H -0.336 1.918 -1.544", "H 3.384 0.030 2.296", "H 0.251 -2.502 -0.579"], "saddle 3": ["O 2.890 -0.200 -1.070", "Si 2.045 0.513 0.128", "O 2.330 -0.277 1.521", "O 2.522 2.070 0.296", "O 0.422 0.440 -0.202", "Si -0.608 1.316 -1.493", "O -1.690 1.791 -0.325", "O 0.742 2.239 -1.828", "F -1.526 2.060 -2.724", "O -0.007 -3.444 -0.102", "O -0.808 -0.197 -2.200", "O 1.175 -2.031 -2.133", "O -0.854 -1.220 1.015", "O -3.304 -0.331 0.497", "O -0.805 2.298 2.201", "O 0.258 -0.038 3.266", "H 2.412 -0.933 -1.532", "H 1.693 -0.161 2.268", "H 2.154 2.625 -0.417", "H -1.335 1.895 0.594", "H 0.621 2.887 -2.537", "H 0.491 -3.045 -0.858", "H 0.662 -3.887 0.443", "H -1.355 -0.183 -2.999", "H -1.823 -1.046 0.833", "H 0.427 -1.389 -2.257", "H 1.325 -2.441 -2.998", "H -0.600 -2.118 0.635", "H -0.206 -0.377 0.394", "H -3.778 -0.754 -0.236", "H -2.913 0.488 0.114", "H -0.075 2.931 2.123", "H -0.412 1.518 2.656", "H -0.281 -0.666 2.740", "H 0.212 -0.333 4.188"], "intermediate 3": ["O -0.688 2.039 -0.689", "Si 0.195 1.507 0.572", "O 1.500 2.470 0.735", "O -0.717 1.512 1.913", "O 0.692 -0.055 0.240", "Si 2.046 -1.190 1.142", "O 2.273 0.150 2.101", "O 0.734 -2.181 1.456", "F 3.131 -2.167 1.977", "O -1.608 -1.013 2.257", "O -0.019 0.858 -2.990", "O -3.014 -1.079 -0.150", "O 2.643 0.491 -2.312", "O 2.838 -1.325 -0.287", "O -0.741 -1.297 -1.497", "O -3.431 1.598 -0.705", "H -0.437 1.753 -1.608", "H 2.165 2.090 1.338", "H -1.127 0.640 2.155", "H 2.933 0.044 2.801", "H 0.964 -2.993 1.933", "H -0.784 -1.515 2.037", "H -1.918 -1.357 3.108", "H -0.389 -0.008 -2.698", "H -0.398 1.051 -3.861", "H -2.625 -1.086 0.754", "H -3.245 -0.134 -0.315", "H 2.961 1.339 -1.967", "H 1.728 0.674 -2.624", "H -0.501 -2.224 -1.646", "H 2.661 -0.667 -1.003", "H 0.153 -0.583 -0.453", "H -1.644 -1.297 -1.054", "H -3.854 2.102 0.007", "H -2.480 1.851 -0.667"], "saddle 4": ["O 1.880 0.089 -1.844", "Si 1.182 0.970 -0.654", "O 2.317 1.743 0.236", "O 0.226 2.148 -1.263", "O 0.357 -0.054 0.320", "Si 1.404 -1.631 2.045", "O 2.642 -0.596 1.745", "O 0.182 -0.877 2.842", "F 2.004 -2.630 3.183", "O -0.272 1.921 2.891", "O -1.885 -1.049 -2.199", "O -1.827 2.628 0.694", "O 0.514 -2.268 -1.742", "O 1.018 -2.698 0.897", "O -1.212 1.354 -3.365", "O -2.343 0.003 0.273", "H 1.500 -0.819 -1.943", "H 2.690 1.149 0.918", "H -0.295 1.914 -2.083", "H 3.541 -0.959 1.768", "H 0.033 -1.160 3.759", "H -0.093 0.959 2.812", "H 0.597 2.340 2.792", "H -2.638 -1.538 -2.564", "H -2.177 -0.717 -1.316", "H -1.162 2.633 -0.026", "H -1.290 2.447 1.504", "H -0.397 -1.938 -1.952", "H 0.648 -3.061 -2.282", "H -0.666 1.202 -4.151", "H 0.793 -2.439 -0.031", "H -0.632 -0.087 0.330", "H -1.479 0.455 -3.054", "H -2.811 -0.413 1.012", "H -2.349 0.982 0.446"], "the products' complex": ["O -2.530 -0.624 1.664", "Si -1.995 -0.032 0.258", "O -3.245 0.264 -0.771", "O -1.279 1.419 0.535", "O -0.999 -1.065 -0.534", "Si 1.005 1.129 -2.292", "O 0.346 -0.280 -2.765", "O -0.119 2.228 -1.868", "F 1.813 1.630 -3.588", "O 1.434 1.440 1.385", "O 3.159 -1.569 -0.735", "O 0.991 -2.378 0.633", "O -1.042 -0.446 3.843", "O -2.562 2.089 -2.834", "O 1.459 -0.894 2.848", "O 2.097 0.989 -1.105", "H -1.968 -0.550 2.491", "H -3.729 -0.487 -1.148", "H -0.903 1.875 -0.252", "H -0.208 -0.706 -2.065", "H -1.005 2.227 -2.345", "H 1.571 0.633 1.936", "H 0.460 1.503 1.305", "H 1.801 -2.187 0.083", "H 3.304 -1.983 -1.600", "H 0.906 -3.343 0.670", "H -0.289 -1.575 -0.049", "H -0.106 -0.597 3.562", "H -1.057 0.455 4.200", "H -2.914 1.436 -2.189", "H -2.639 1.657 -3.699", "H 2.189 -1.230 3.390", "H 1.333 -1.546 2.112", "H 1.853 1.172 -0.139", "H 2.867 -0.651 -0.936"]}, "run_times": ["search by a learned potential (OrbMol-v2) plus a model of solvation (35 atoms): 1,019 s on 32 vCPUs (AMD EPYC).", "convergence of saddles, with the descents to their ends, by B3LYP-D4 in C-PCM water, in PySCF, 6 runs (35 atoms): 493 to 2,551 s each on 16 vCPUs (AMD EPYC, Intel Xeon).", "relaxation of the lowest candidates by B3LYP-D4 in C-PCM water, in PySCF, 6 runs (35 atoms): 95 to 1,101 s each on 16 vCPUs (AMD EPYC, Intel Xeon).", "vibrations by B3LYP-D4 in C-PCM water, in PySCF, 9 runs (35 atoms): 1,007 to 2,395 s each on 32 vCPUs (AMD EPYC, Intel Xeon).", "def2-TZVPD single points in PySCF, in four functionals in SMD water, and in ωB97M-V also in C-PCM and a vacuum, 11 runs (35 atoms): 1,241 to 2,378 s each on 8 vCPUs (AMD EPYC, Intel Xeon).", "search by a learned potential (OrbMol-v2) plus a model of solvation, 2 runs (14 to 21 atoms): 110 to 900 s each on 16 vCPUs (AMD EPYC, Intel Xeon).", "relaxation of the lowest candidates by B3LYP-D4 in C-PCM water, in PySCF (14 atoms): 283 s on 8 vCPUs (AMD EPYC).", "vibrations by B3LYP-D4 in C-PCM water, in PySCF, 2 runs (14 to 21 atoms): 184 to 243 s each on 16 vCPUs (AMD EPYC).", "relaxation of the lowest candidates by B3LYP-D4 in C-PCM water, in PySCF, 4 runs (3 to 21 atoms): 17 to 242 s each on 4 vCPUs (AMD EPYC).", "search by a learned potential (OrbMol-v2) plus a model of solvation, 3 runs (3 to 9 atoms): 10 to 208 s each on 4 vCPUs (AMD EPYC).", "vibrations by B3LYP-D4 in C-PCM water, in PySCF, 3 runs (3 to 9 atoms): 7 to 67 s each on 4 vCPUs (AMD EPYC).", "def2-TZVPD single points in PySCF, in four functionals in SMD water, and in ωB97M-V also in C-PCM and a vacuum, 5 runs (3 to 21 atoms): 18 to 247 s each on 4 vCPUs (AMD EPYC, Intel Xeon)."]}